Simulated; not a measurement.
{"formula": "Ag2AuGa2", "space_group": "C2/c", "property": "Bader charges", "method": {"name": "r²SCAN, with Bader's analysis of the density", "program": "our DFT code", "known_error": "In our tests on over 100 crystals, our DFT code's and VASP's mean charges of an element differed by 0.01 e in the median, and by about 0.3 e at most, in perchlorates, where our DFT code's match a calculation with all the electrons."}, "notes": ["A Bader charge is not an oxidation state: in a salt it's usually smaller, and in an alloy it also counts how the atoms share the space.", "Our own script averages the atoms' charges, and gives any maximum of the density on a bond between two like atoms of a non-metal or metalloid to those atoms.", "Electrons between the atoms, as in an electride, count as an atom's unless the density has a maximum there.", "The values leave out spin–orbit coupling."], "structure": {"cell": {"a": 8.291, "b": 6.75, "c": 7.229, "beta": 119.6}, "sites": [["Ag", "8f", 0.152, 0.0466, 0.4608], ["Au", "4e", 0, 0.666, 0.25], ["Ga", "8f", 0.121, 0.3215, 0.1544]], "relaxed_in": "r²SCAN", "starting_structure": "a calculated one from the Alexandria database"}, "values": {"mean_charges_e": {"Ag": -0.06, "Au": -0.71, "Ga": 0.42}, "mean_basin_volumes_Å3": {"Ag": 18.1, "Au": 22.1, "Ga": 14.9}}, "ground_state": {"method": "r²SCAN", "program": "our DFT code", "energy_above_hull_meV_per_atom": 110, "magnetic_order": "none"}, "run_times": {"this_property": ["Our DFT code, r²SCAN single point with Bader charges (10 atoms, 567 k-points): 10 s on 16 vCPUs (AMD EPYC)."]}}